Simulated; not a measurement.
{"formula": "Y3IrSi2", "space_group": "Pnma", "property": "plasma frequency and Fermi velocity", "method": {"name": "r²SCAN", "program": "The DFT code and BoltzTraP2 26.3.1", "known_error": "In our tests on 28 metals, its plasma frequencies missed the measured ones by 13% in the median and were mostly too high, most of all in the magnets Fe and FeSn, at 1.7 and 2.6 times the measured."}, "notes": ["BoltzTraP2 interpolated the bands from 1242 irreducible k-points. The sums over the Fermi surface are at 300 K, without spin–orbit coupling. The plasma frequency is Drude's, unscreened. All electrons are taken to have one mean free path λ, which isn't calculated. Correlations that make electrons heavier are left out.", "These are the figures of the magnetic order that is given, and can change much with that order."], "caution": "The crystal's structure or ground state is in some doubt; see the notes after the results.", "values": {"plasma_frequency_eV": 1.92, "rms_fermi_velocity_1e5_m_per_s": 2.56, "resistivity_times_mean_free_path_1e-16_ohm_m2": 36.5, "lowest_plasma_frequency_eV": 1.12, "highest_plasma_frequency_eV": 2.91, "resistivity_times_mean_free_path_along_best_axis_1e-16_ohm_m2": 16.5, "resistivity_times_mean_free_path_along_worst_axis_1e-16_ohm_m2": 98.1, "spin_polarisation_of_current_percent": 30}, "structure": {"cell": {"a": 11.496, "b": 4.167, "c": 11.387}, "sites": [["Y", "4c", 0.06, 0.25, 0.1225], ["Y", "4c", 0.2122, 0.25, 0.8022], ["Y", "4c", 0.3822, 0.25, 0.0571], ["Ir", "4c", 0.1288, 0.25, 0.3631], ["Si", "4c", 0.3033, 0.25, 0.4929], ["Si", "4c", 0.477, 0.25, 0.8115]], "relaxed_in": "r²SCAN", "starting_structure": "a calculated one from the Alexandria database"}, "ground_state": {"method": "r²SCAN", "program": "dft", "energy_above_hull_meV_per_atom": 35, "magnetic_order": "ferromagnetic", "kind_of_order_is_decided_in_this_method": false}, "notes_on_the_results": {"notes": ["The plasma frequency is 2.91 eV along b, 1.17 along c and 1.12 along a, with a root mean square of 1.92.", "The resistivity times λ is 16.5 × 10⁻¹⁶ Ω m² along b, 89.4 along c and 98.1 along a, with a harmonic mean of 36.5.", "The mean plasma frequency is 1.55 eV for the majority spin and 1.14 eV for the minority spin, which add in squares. In these sums the two spins have 0.33 and 0.16 states per eV and atom, with root-mean-square velocities of 2.51 and 2.68 × 10⁵ m/s. With one relaxation time, the current's spin polarisation is 30%, in favour of the majority spin.", "The remaining notes are on the crystal's structure and ground state.", "The magnetic order is undecided, since a rougher run with opposed spins, which are slight within the atomic spheres, ended near or below parallel spins and wasn't followed up. DFT often gives a metal weak moments that the real one lacks, so this one's may not be real."]}, "run_times": {"this_property": ["r²SCAN single point with band energies, 13 runs (24 atoms, 162 k-points, spin-polarised): from 62 s (bands at 78 k-points) to 3.5 min (bands at 311 k-points) on 16 vCPUs, summing to 36 min.", "BoltzTraP2, band interpolation and Boltzmann transport, 5 runs (24 atoms, 28 bands): from 4 s (36 irreducible k-points) to 14 s (1,242 irreducible k-points) on 4 vCPUs (Intel Xeon), summing to 36 s.", "Together these used 9.6 vCPU-hours."]}}